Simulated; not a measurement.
{"property": "binding energies and charge levels of a defect pair", "host": "silicon", "formula": "Si", "space_group": "Fd-3m", "defect": "Bi on a site of Si next to an interstitial O", "symbol": "Bi_Si–O_i", "method": "The defects' values and the gaps are calculated by DFT, and not measured. The main ones are the hybrid HSE06's, with r²SCAN's beside them where those were obtained. The program is the DFT code, a plane-wave PAW code, at 420 eV, with one mean-value k-point in each supercell. In every functional the cell is held at r²SCAN's lattice, and the host's sites and the distances between them are r²SCAN's. At each charge r²SCAN relaxed many starts in the small cell (sites, bonds made or broken, spins and random moves), and the best of those in the main cell. HSE06 then relaxed the best few at the charges that might be stable, with further starts where a carrier might settle on one atom. In the main cell the lowest states' energies add r²SCAN's change from that k-point to a 2×2×2 mesh. Charged cells have Kumagai and Oba's correction (Phys. Rev. B 89, 195205), by our own code, with the static permittivity. Band edges are the perfect crystal's in the same functional, a hybrid's from a coarse mesh plus r²SCAN's change to a fine one, and they aren't shifted to the measured gap. As a check of the size, r²SCAN's lowest structures were relaxed again in the large cell. There is no spin–orbit coupling, dispersion term or vibrational energy. Each run's spin is collinear and fixed. Open shells with no net spin were tried only on dangling bonds in a covalent crystal, or where some moments had turned over by themselves. Holes on separate anions were mostly tried only with parallel spins, so their net spin is undecided.", "known_error": "Against 60 measured levels of pairs, most of them in Si and none a deep one in an oxide, this method's HSE06 missed by 0.09 eV on average and by at most 0.42, so close levels or spins may be in the wrong order, and 14 of the 60 came out metastable or at or beyond a band's edge. Against 18 measured binding energies HSE06 missed by 0.21 eV on average and by at most 0.74, nearly always binding too strongly. Other functionals' values weren't checked against measurements. Levels in wide-gap oxides and nitrides are probably less sure, since they move with the share of exact exchange. The large cell moved about 95% of r²SCAN's levels and bindings by 0.09 eV or less, though it tends to move a layered host's further. Searching 61 defects again, with three times the random moves, found a lower state in HSE06 for 5 of them, by 0.2 to 0.5 eV, and at 7 of 183 stable charges.", "definitions": "The two parts are nearest neighbours of their kinds of site, and an interstitial lies beside its partner or on an atom beside it. A binding energy is the separate parts' energy less the pair's, so it's positive where they attract. At a fixed charge the parts share it in the cheapest way that their counted states allow, which may leave a hole (h⁺) or an electron (e⁻) to the crystal. At a given Fermi level each has its own stable charge, and electrons come and go at that level. A neutral defect is the lowest of its neutral state and its charged ones with their carriers given to the crystal, at the band's edge or self-trapped. Each charge has the lowest sites, shape and spin that were found for it, so a level may join states on unlike sites. Levels are thermodynamic. Stable charges, structures and unlabelled values are HSE06's. A level at or just beyond an edge is of a localised state, and may lie inside the real gap, above all where HSE06's is too narrow. Another functional's values are for the same charges, from its own valence band, and may lie outside its own gap. They're left out where no such state was obtained in it, or its lowest isn't counted. A state isn't counted if a carrier has over 30% of its weight spread on the far half of the atoms, so shallow, hydrogen-like levels are missing, and such a donor or acceptor shows as charged across the gap. Nor is one in which the host breaks down at an extreme charge, by joining its anions with more holes than the parts bring or by further atoms leaving their sites, though most that have a milder charge's shape do count, as do most pairs with v_O at +2. Such states weren't searched in full. A state's energy is its cell's less the perfect cell's, with its electrons exchanged at the valence band's top and no reservoir for its atoms. Its nearest atoms are in Å from its middle. An atom's moment is the spin in its share of the cell, which can be a neighbour's dangling bond's. A small v is a vacancy.", "notes_with_values_in_HSE06_unless_they_name_another_method": [], "band_gap_eV": {"HSE06": 1.14, "r2SCAN": 0.77}, "binding_energies": {"at_fixed_charge": [{"reaction": "Bi_Si(+1) + O_i(0) → Bi_Si–O_i(+1)", "binding_eV": {"HSE06": -0.05, "r2SCAN": -0.04, "r2SCAN_in_the_large_cell": -0.03}}], "by_fermi_level_in_HSE06": [{"fermi_level": "the valence band's top", "reaction": "Bi_Si(+1) + O_i(0) → Bi_Si–O_i(+1)", "binding_eV": {"HSE06": -0.05}}, {"fermi_level": "mid-gap", "reaction": "Bi_Si(+1) + O_i(0) → Bi_Si–O_i(+1)", "binding_eV": {"HSE06": -0.05}}, {"fermi_level": "the conduction band's bottom", "reaction": "Bi_Si(0) + O_i(0) → Bi_Si–O_i(+1) + e⁻", "binding_eV": {"HSE06": -0.09}}], "between_neutral_defects_in_HSE06": {"binding_eV": {"HSE06": -0.09}, "with_their_carriers_in_the_crystal": ["Bi_Si–O_i(+1)"]}}, "stable_charges_in_HSE06": [1], "charge_transition_levels": [], "parts_alone": {"Bi_Si": {"stable_charges_in_HSE06": [1, 0], "charge_transition_levels": [{"transition": "(+1/0)", "above_valence_band_eV": {"HSE06": 1.1}, "below_conduction_band_in_HSE06_eV": 0.04}]}, "O_i": {"stable_charges_in_HSE06": [0], "charge_transition_levels": []}}, "states": [{"method": "HSE06, with r²SCAN's change to the finer mesh in its energy", "charge": 1, "stable_for_fermi_levels_eV": [0.0, 1.14], "net_spin_μB": 0, "structure": "One Bi lies on a 4-fold site of Si, with 4 Si at 2.60 to 2.62 Å and 1 O at 3.31 Å. One O lies between the sites, with 2 Si at 1.59 to 1.62 Å. Those two atoms are 3.31 Å apart. Of the host's other atoms, these have drawn apart: Si–Si from 2.36 to 3.20 Å.", "energy_eV": {"HSE06": -12330.401}, "of_which_Kumagai_Oba_correction_eV": 0.187, "nearest_atoms": ["Bi 1.14 -1.11 0.46", "O -1.14 1.11 -0.46", "Si -0.18 0.21 -1.36", "Si -1.92 1.94 0.69", "Si 2.63 -2.60 -1.06", "Si 2.57 0.47 1.97", "Si -0.44 -2.54 1.98", "Si -3.15 3.18 -0.84", "Si -1.66 -1.19 -2.43", "Si 1.22 1.70 -2.42", "Si -3.10 0.35 1.92", "Si -0.31 3.12 1.91"]}, {"method": "HSE06, with r²SCAN's change to the finer mesh in its energy", "charge": -1, "stable_for_fermi_levels_eV": null, "net_spin_μB": 0, "structure": "One Si lies between the sites, with 1 O at 1.67 Å and 4 Si at 2.32 to 2.88 Å. One O lies between the sites, with 2 Si at 1.65 to 1.67 Å. One Bi lies 0.35 Å from a 4-fold site of Si, with 1 O at 2.59 Å and 4 Si at 2.60 to 3.24 Å. A 4-fold site of Si is empty, 1.15 Å from the Si, 1.25 Å from the O and 2.09 Å from the Bi.", "energy_eV": {"HSE06": -12327.615}, "of_which_Kumagai_Oba_correction_eV": 0.013}], "search": {"charges_tried": [-3, -2, -1, 0, 1, 2, 3], "r2SCAN_relaxations_in_the_small_cell": 411, "r2SCAN_relaxations_in_the_main_cell": 15, "HSE06_relaxations": 4}, "host_crystal": {"lattice": "relaxed in r²SCAN", "primitive_cell_Å": ["0.0000 2.7221 -2.7221", "-2.7221 -2.7221 0.0000", "0.0000 2.7221 2.7221"], "atoms_Å": ["Si -2.0415 0.6805 -2.0416", "Si -0.6805 2.0416 2.0416"], "static_permittivity_in_r2SCAN_xx_yy_zz": [11.7, 11.7, 11.7], "supercells": {"small": {"atoms": 64, "nearest_image_Å": 10.9}, "main": {"atoms": 216, "nearest_image_Å": 16.3, "matrix": [[-3, -6, -3], [-3, 0, 3], [-3, 0, -3]], "k_point": [0.23, -0.23, -0.25]}, "large": {"atoms": 512, "nearest_image_Å": 21.8}}}, "run_times": ["search of many r²SCAN relaxations, four at a time, in the small cell, 12 runs (64 to 65 atoms): 481 to 1,163 s each on 16 vCPUs (AMD EPYC).", "r²SCAN relaxation, in the main cell, 16 runs: 70 to 450 s each on 8 vCPUs (AMD EPYC, Intel Xeon).", "HSE06 band edges, in the primitive cell (2 atoms): 7 s on 32 vCPUs (AMD EPYC).", "r²SCAN band edges, in the primitive cell, 2 runs (2 atoms): 6 to 14 s each on 32 vCPUs (AMD EPYC).", "HSE06 relaxation, in the main cell, 5 runs: 7 to 16 s each on one H100.", "r²SCAN single point, in the main cell on 2×2×2 k-points, 8 runs: 87 to 345 s each on 16 vCPUs (AMD EPYC, Intel Xeon).", "r²SCAN single point, in the main cell, 4 runs: 61 to 139 s each on 8 vCPUs (AMD EPYC).", "r²SCAN relaxation, in the large cell: 113 s on 32 vCPUs (AMD EPYC).", "r²SCAN relaxation, in the large cell, 3 runs: 9 to 16 s each on one H100."]}